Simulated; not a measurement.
{"formula": "ZnVSi2O6", "space_group": "C2/c", "property": "magnetocrystalline anisotropy and orbital moments", "method": {"name": "r²SCAN with spin–orbit coupling, in the projected form, by second variation", "program": "dft", "known_error": "On insulators with first-row d³ or high-spin d⁵ ions in our tests, it missed the measured anisotropy by up to 0.35 meV per magnetic atom. On eight of those in the DFT code, second variation missed by up to 0.13 meV, which was half of that crystal's measured value, and gave the wrong sign for one with a tiny anisotropy. r²SCAN has no unique form for spins that can tilt. On 60 random magnets with small cells, in the DFT code but with older PAW data and coarser k-meshes, the spin–orbit part in its multicollinear form, which we trust less, differed from the projected form's by a median of 21%, and had the other sign for 6. In the projected form, second variation came within 10% of self-consistent runs for 56 of the 58 of those that had both."}, "notes": ["Spin–orbit coupling is added to the collinear state by second variation. In r²SCAN the spin moments within atomic spheres are V ±2.24 μB. This calculation leaves out the U, so its moments and gap differ from the ground state's. Without spin–orbit coupling, and on a rough k-mesh, the gap is about 1.1 eV.", "The anisotropy is for 0 K, and includes the dipolar energy. We haven't tested the orbital moments against measurements.", "The remaining notes are on the crystal's structure and ground state.", "In our tests on oxides, the gap in r²SCAN with a U missed measured ones by 0.5 eV on average, and was about as often too wide as too narrow.", "r²SCAN+U can choose the wrong magnetic order, or give one to a crystal that really has none."], "caution": "Some of these results are doubtful; see the notes after them.", "structure": {"cell": {"a": 9.743, "b": 9.196, "c": 5.314, "beta": 109.99}, "sites": [["Zn", "4e", 0, 0.241, 0.25], ["V", "4e", 0, 0.9059, 0.25], ["Si", "8f", 0.1948, 0.415, 0.7238], ["O", "8f", 0.1175, 0.2606, 0.6221], ["O", "8f", 0.1271, 0.0864, 0.163], ["O", "8f", 0.1426, 0.4748, 0.9662]], "relaxed_in": "r²SCAN+U (U = 1 eV on V)", "starting_structure": "a calculated one from the Alexandria database"}, "values": {"anisotropy_constant_MJ_per_m3": 0.038, "anisotropy_energy_meV_per_magnetic_atom": 0.026, "easy_axis": "[1 0 0.65]", "direction_is_clear_of_the_known_error": false, "orbital_moments_μB": {"spins along [1 0 0.65]": {"V": -0.026}, "spins along b": {"V": -0.024}}}, "ground_state": {"method": "r²SCAN+U", "program": "dft", "energy_above_hull_meV_per_atom": 39, "magnetic_order": "antiferromagnetic"}, "notes_on_the_results": {"notes": ["In the calculated order, spins are opposed in all of the V–V pairs at 3.17 Å. The real crystal's pattern can be another.", "The easiest direction comes out as [1 0 0.65]. Spins along b cost 0.0264 meV per magnetic atom more, and along [−0.01 0 1], the hardest, 0.0267. The barrier between the first two is K = 0.0378 MJ/m³, to within about 0.0006 from the k-points and their smearing. K is less than semilocal functionals usually miss by in an insulator, so which direction is easier isn't settled.", "In meV per magnetic atom, the energy along b less that along [1 0 0.65] is made of +0.0172 from spin–orbit coupling in second variation and +0.0092 from the dipolar fields between the atoms (without a sample's shape). Half the change in each element's spin–orbit energy is Zn −0.0004, V +0.0186, Si −0.0004, O −0.0006. That splits what two elements cause together equally between them, and would add up to the first part if second order were exact.", "Orbital moments are means over a site's atoms, projected on orthogonalised (Löwdin) atomic orbitals, in second variation, and positive where parallel to the atom's spin.", "The dipolar part is summed over the spin density of the run without spin–orbit coupling. It leaves out each atom's field on itself, taking an atom to be all the points that lie nearest to it. With touching spheres as the atoms, it would be +0.0128 meV per magnetic atom, in place of +0.0092.", "In its projected form, r²SCAN sees the spin density only along the direction that is being tested, so a tilt of the spins away from that direction has no exchange field.", "The finest k-mesh has 360 points, with a smearing of 0.05 eV. The directions are compared by their free energies at that smearing. The PAW data and the cutoff, of 594 eV, are the defaults of the DFT code."]}, "run_times": {"this_property": ["r²SCAN single point (20 atoms, 45 k-points, spin-polarised): 64 s on 4 vCPUs (Intel Xeon).", "NumPy and SciPy, dipolar sum over the spin density: 28 s on 4 vCPUs (Intel Xeon).", "r²SCAN single point with force-theorem magnetic anisotropy, continued from the converged state (20 atoms, 45 k-points, 360-point k-mesh for the non-self-consistent bands, spin-polarised): 9.1 min on 4 vCPUs (Intel Xeon).", "Together these used 43 vCPU-minutes."]}}